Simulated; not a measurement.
{"series": "Responses to fields and strains: ZnO with n Li on cation sites and n B on cation sites, in a cell of 48 formula units, stress-free", "what_changes": "the number n", "about": "These values are gathered from the members' own records, and the series may have further members that aren't given here. A pair of members is compared in the methods that have both. The methods disagree on it if two put it in opposite orders, each by more than any stated margin, and it's otherwise too close to tell if one is within that margin. Signs are counted likewise. A percentage is null where the mean size is within the margin. Agreement between methods doesn't show that they're right.", "quantities": [{"quantity": "the wurtzite phase's static permittivity along c", "methods_and_checks": ["DFT, for one domain at 0 K, from structures that the learned potential PET-MAD proposed. Each functional has its own relaxations. Against measurements, the static permittivity of stress-free cells in r²SCAN+rVV10 had errors of +12 to +18% (2 values) in ZnO and its alloys."], "members": [{"member": "n = 0 (Zn48O48)", "r²SCAN+rVV10": 9.52, "r²SCAN": 9.65, "PBEsol": 10.86, "LDA": 10.11, "HSE06": 9.04}, {"member": "n = 2 (Zn44Li2B2O48)", "r²SCAN+rVV10": 9.55, "r²SCAN": 9.72, "PBEsol": 10.7, "LDA": 9.98, "HSE06": 9.27}, {"member": "n = 4 (Zn40Li4B4O48)", "r²SCAN+rVV10": 9.6, "r²SCAN": 9.65, "PBEsol": 10.48, "LDA": 9.88, "HSE06": 9.26}, {"member": "n = 8 (Zn32Li8B8O48)", "r²SCAN+rVV10": 9.79, "r²SCAN": 9.87, "PBEsol": 10.6, "LDA": 10.36, "HSE06": 9.69}, {"member": "n = 12 (Zn24Li12B12O48)", "r²SCAN+rVV10": 11.02, "r²SCAN": 11.8, "PBEsol": 11.35, "LDA": 10.85, "HSE06": 10.07}], "agreement": {"margin": 0.05, "all methods": {"on_each_member's_sign": {"agree": 5, "disagree": 0}, "on_each_pair's_order": {"agree": 5, "disagree": 4, "too_close_to_tell": 1}}, "r²SCAN against r²SCAN+rVV10": {"on_each_member's_sign": {"agree": 5, "disagree": 0}, "on_each_pair's_order": {"agree": 7, "disagree": 0, "too_close_to_tell": 3}, "mean_difference": 0.242, "mean_absolute_difference_as_percent_of_the_mean_size": 2.4, "mean_absolute_difference_in_changes_between_members_as_percent_of_their_mean_size": 47.8}, "PBEsol against r²SCAN+rVV10": {"on_each_member's_sign": {"agree": 5, "disagree": 0}, "on_each_pair's_order": {"agree": 5, "disagree": 3, "too_close_to_tell": 2}, "mean_difference": 0.902, "mean_absolute_difference_as_percent_of_the_mean_size": 9.1, "mean_absolute_difference_in_changes_between_members_as_percent_of_their_mean_size": 72.8}, "LDA against r²SCAN+rVV10": {"on_each_member's_sign": {"agree": 5, "disagree": 0}, "on_each_pair's_order": {"agree": 7, "disagree": 1, "too_close_to_tell": 2}, "mean_difference": 0.34, "mean_absolute_difference_as_percent_of_the_mean_size": 4.1, "mean_absolute_difference_in_changes_between_members_as_percent_of_their_mean_size": 55.9}, "HSE06 against r²SCAN+rVV10": {"on_each_member's_sign": {"agree": 5, "disagree": 0}, "on_each_pair's_order": {"agree": 8, "disagree": 0, "too_close_to_tell": 2}, "mean_difference": -0.43, "mean_absolute_difference_as_percent_of_the_mean_size": 4.3, "mean_absolute_difference_in_changes_between_members_as_percent_of_their_mean_size": 58.6}}}, {"quantity": "the wurtzite phase's e33, in C/m²", "methods_and_checks": ["DFT, for one domain at 0 K, from structures that the learned potential PET-MAD proposed. Each functional has its own relaxations. Against measurements, the constants e of stress-free cells in r²SCAN+rVV10 had errors of +9 to +43% (3 values) in ZnO and its alloys."], "members": [{"member": "n = 0 (Zn48O48)", "r²SCAN+rVV10": 1.33, "r²SCAN": 1.26, "PBEsol": 1.25, "LDA": 1.32, "HSE06": 1.16}, {"member": "n = 2 (Zn44Li2B2O48)", "r²SCAN+rVV10": 1.28, "r²SCAN": 1.21, "PBEsol": 1.19, "LDA": 1.26, "HSE06": 1.11}, {"member": "n = 4 (Zn40Li4B4O48)", "r²SCAN+rVV10": 1.47, "r²SCAN": 1.36, "PBEsol": 1.34, "LDA": 1.45, "HSE06": 1.24}, {"member": "n = 8 (Zn32Li8B8O48)", "r²SCAN+rVV10": 1.35, "r²SCAN": 1.22, "PBEsol": 1.2, "LDA": 1.2, "HSE06": 1.05}, {"member": "n = 12 (Zn24Li12B12O48)", "r²SCAN+rVV10": 1.02, "r²SCAN": 0.97, "PBEsol": 0.83, "LDA": 0.71, "HSE06": 0.63}], "agreement": {"margin": 0.015, "all methods": {"on_each_member's_sign": {"agree": 5, "disagree": 0}, "on_each_pair's_order": {"agree": 8, "disagree": 2}}, "r²SCAN against r²SCAN+rVV10": {"on_each_member's_sign": {"agree": 5, "disagree": 0}, "on_each_pair's_order": {"agree": 8, "disagree": 1, "too_close_to_tell": 1}, "mean_difference": -0.086, "mean_absolute_difference_as_percent_of_the_mean_size": 6.7, "mean_absolute_difference_in_changes_between_members_as_percent_of_their_mean_size": 20.6}, "PBEsol against r²SCAN+rVV10": {"on_each_member's_sign": {"agree": 5, "disagree": 0}, "on_each_pair's_order": {"agree": 8, "disagree": 1, "too_close_to_tell": 1}, "mean_difference": -0.128, "mean_absolute_difference_as_percent_of_the_mean_size": 9.9, "mean_absolute_difference_in_changes_between_members_as_percent_of_their_mean_size": 28.9}, "LDA against r²SCAN+rVV10": {"on_each_member's_sign": {"agree": 5, "disagree": 0}, "on_each_pair's_order": {"agree": 8, "disagree": 2}, "mean_difference": -0.102, "mean_absolute_difference_as_percent_of_the_mean_size": 7.9, "mean_absolute_difference_in_changes_between_members_as_percent_of_their_mean_size": 75.3}, "HSE06 against r²SCAN+rVV10": {"on_each_member's_sign": {"agree": 5, "disagree": 0}, "on_each_pair's_order": {"agree": 8, "disagree": 2}, "mean_difference": -0.252, "mean_absolute_difference_as_percent_of_the_mean_size": 19.5, "mean_absolute_difference_in_changes_between_members_as_percent_of_their_mean_size": 58.8}}}, {"quantity": "the wurtzite phase's d33 with its plane clamped, in pm/V", "methods_and_checks": ["DFT, for one domain at 0 K, from structures that the learned potential PET-MAD proposed. Each functional has its own relaxations. Against measurements, the constants d of stress-free cells in r²SCAN+rVV10 had errors of +71 to +122% (2 values) in ZnO and its alloys."], "members": [{"member": "n = 0 (Zn48O48)", "r²SCAN+rVV10": 5.95, "r²SCAN": 5.71, "PBEsol": 5.75, "LDA": 5.51, "HSE06": 5.3}, {"member": "n = 2 (Zn44Li2B2O48)", "r²SCAN+rVV10": 5.8, "r²SCAN": 5.54, "PBEsol": 5.57, "LDA": 5.37, "HSE06": 5.13}, {"member": "n = 4 (Zn40Li4B4O48)", "r²SCAN+rVV10": 7.78, "r²SCAN": 7.13, "PBEsol": 7.18, "LDA": 7.09, "HSE06": 6.63}, {"member": "n = 8 (Zn32Li8B8O48)", "r²SCAN+rVV10": 8.92, "r²SCAN": 8.15, "PBEsol": 8.12, "LDA": 7.57, "HSE06": 7.16}, {"member": "n = 12 (Zn24Li12B12O48)", "r²SCAN+rVV10": 8.62, "r²SCAN": 8.13, "PBEsol": 7.16, "LDA": 6.06, "HSE06": 5.46}], "agreement": {"margin": 0.05, "all methods": {"on_each_member's_sign": {"agree": 5, "disagree": 0}, "on_each_pair's_order": {"agree": 8, "disagree": 1, "too_close_to_tell": 1}}, "r²SCAN against r²SCAN+rVV10": {"on_each_member's_sign": {"agree": 5, "disagree": 0}, "on_each_pair's_order": {"agree": 9, "disagree": 0, "too_close_to_tell": 1}, "mean_difference": -0.482, "mean_absolute_difference_as_percent_of_the_mean_size": 6.5, "mean_absolute_difference_in_changes_between_members_as_percent_of_their_mean_size": 16.3}, "PBEsol against r²SCAN+rVV10": {"on_each_member's_sign": {"agree": 5, "disagree": 0}, "on_each_pair's_order": {"agree": 9, "disagree": 0, "too_close_to_tell": 1}, "mean_difference": -0.658, "mean_absolute_difference_as_percent_of_the_mean_size": 8.9, "mean_absolute_difference_in_changes_between_members_as_percent_of_their_mean_size": 34.7}, "LDA against r²SCAN+rVV10": {"on_each_member's_sign": {"agree": 5, "disagree": 0}, "on_each_pair's_order": {"agree": 9, "disagree": 1}, "mean_difference": -1.09, "mean_absolute_difference_as_percent_of_the_mean_size": 14.8, "mean_absolute_difference_in_changes_between_members_as_percent_of_their_mean_size": 58.0}, "HSE06 against r²SCAN+rVV10": {"on_each_member's_sign": {"agree": 5, "disagree": 0}, "on_each_pair's_order": {"agree": 9, "disagree": 1}, "mean_difference": -1.48, "mean_absolute_difference_as_percent_of_the_mean_size": 19.9, "mean_absolute_difference_in_changes_between_members_as_percent_of_their_mean_size": 68.6}}}, {"quantity": "the wurtzite phase's thickness coupling kt², in %", "methods_and_checks": ["DFT, for one domain at 0 K, from structures that the learned potential PET-MAD proposed. Each functional has its own relaxations. This quantity wasn't checked against measurements in ZnO."], "members": [{"member": "n = 0 (Zn48O48)", "r²SCAN+rVV10": 8.6, "r²SCAN": 7.8, "PBEsol": 6.9, "LDA": 7.5, "HSE06": 7.1}, {"member": "n = 2 (Zn44Li2B2O48)", "r²SCAN+rVV10": 8.1, "r²SCAN": 7.2, "PBEsol": 6.5, "LDA": 7.1, "HSE06": 6.5}, {"member": "n = 4 (Zn40Li4B4O48)", "r²SCAN+rVV10": 11.9, "r²SCAN": 10.2, "PBEsol": 9.4, "LDA": 10.5, "HSE06": 9.1}, {"member": "n = 8 (Zn32Li8B8O48)", "r²SCAN+rVV10": 12.2, "r²SCAN": 10.2, "PBEsol": 9.4, "LDA": 9.0, "HSE06": 8.0}, {"member": "n = 12 (Zn24Li12B12O48)", "r²SCAN+rVV10": 8.3, "r²SCAN": 7.0, "PBEsol": 5.6, "LDA": 4.3, "HSE06": 3.7}], "agreement": {"margin": 0.15, "all methods": {"on_each_member's_sign": {"agree": 5, "disagree": 0}, "on_each_pair's_order": {"agree": 8, "disagree": 2}}, "r²SCAN against r²SCAN+rVV10": {"on_each_member's_sign": {"agree": 5, "disagree": 0}, "on_each_pair's_order": {"agree": 8, "disagree": 1, "too_close_to_tell": 1}, "mean_difference": -1.34, "mean_absolute_difference_as_percent_of_the_mean_size": 13.6, "mean_absolute_difference_in_changes_between_members_as_percent_of_their_mean_size": 27.1}, "PBEsol against r²SCAN+rVV10": {"on_each_member's_sign": {"agree": 5, "disagree": 0}, "on_each_pair's_order": {"agree": 8, "disagree": 1, "too_close_to_tell": 1}, "mean_difference": -2.26, "mean_absolute_difference_as_percent_of_the_mean_size": 23.0, "mean_absolute_difference_in_changes_between_members_as_percent_of_their_mean_size": 28.8}, "LDA against r²SCAN+rVV10": {"on_each_member's_sign": {"agree": 5, "disagree": 0}, "on_each_pair's_order": {"agree": 8, "disagree": 2}, "mean_difference": -2.14, "mean_absolute_difference_as_percent_of_the_mean_size": 21.8, "mean_absolute_difference_in_changes_between_members_as_percent_of_their_mean_size": 68.6}, "HSE06 against r²SCAN+rVV10": {"on_each_member's_sign": {"agree": 5, "disagree": 0}, "on_each_pair's_order": {"agree": 8, "disagree": 2}, "mean_difference": -2.94, "mean_absolute_difference_as_percent_of_the_mean_size": 29.9, "mean_absolute_difference_in_changes_between_members_as_percent_of_their_mean_size": 74.6}}}, {"quantity": "the wurtzite phase's C33, in GPa", "methods_and_checks": ["DFT, for one domain at 0 K, from structures that the learned potential PET-MAD proposed. Each functional has its own relaxations. Against measurements, the stiffness of stress-free cells in r²SCAN+rVV10 had errors of −19 to +14% (5 values) in ZnO and its alloys."], "members": [{"member": "n = 0 (Zn48O48)", "r²SCAN+rVV10": 223.0, "r²SCAN": 221.0, "PBEsol": 217.0, "LDA": 239.0, "HSE06": 219.0}, {"member": "n = 2 (Zn44Li2B2O48)", "r²SCAN+rVV10": 221.0, "r²SCAN": 218.0, "PBEsol": 214.0, "LDA": 235.0, "HSE06": 216.0}, {"member": "n = 4 (Zn40Li4B4O48)", "r²SCAN+rVV10": 190.0, "r²SCAN": 190.0, "PBEsol": 186.0, "LDA": 204.0, "HSE06": 188.0}, {"member": "n = 8 (Zn32Li8B8O48)", "r²SCAN+rVV10": 151.0, "r²SCAN": 150.0, "PBEsol": 148.0, "LDA": 159.0, "HSE06": 146.0}, {"member": "n = 12 (Zn24Li12B12O48)", "r²SCAN+rVV10": 118.0, "r²SCAN": 120.0, "PBEsol": 115.0, "LDA": 117.0, "HSE06": 115.0}], "agreement": {"margin": 1.5, "all methods": {"on_each_member's_sign": {"agree": 5, "disagree": 0}, "on_each_pair's_order": {"agree": 10, "disagree": 0}}, "r²SCAN against r²SCAN+rVV10": {"on_each_member's_sign": {"agree": 5, "disagree": 0}, "on_each_pair's_order": {"agree": 10, "disagree": 0}, "mean_difference": -0.8, "mean_absolute_difference_as_percent_of_the_mean_size": 0.9, "mean_absolute_difference_in_changes_between_members_as_percent_of_their_mean_size": 4.3}, "PBEsol against r²SCAN+rVV10": {"on_each_member's_sign": {"agree": 5, "disagree": 0}, "on_each_pair's_order": {"agree": 10, "disagree": 0}, "mean_difference": -4.6, "mean_absolute_difference_as_percent_of_the_mean_size": 2.5, "mean_absolute_difference_in_changes_between_members_as_percent_of_their_mean_size": 3.9}, "LDA against r²SCAN+rVV10": {"on_each_member's_sign": {"agree": 5, "disagree": 0}, "on_each_pair's_order": {"agree": 10, "disagree": 0}, "mean_difference": 10.2, "mean_absolute_difference_as_percent_of_the_mean_size": 5.9, "mean_absolute_difference_in_changes_between_members_as_percent_of_their_mean_size": 14.3}, "HSE06 against r²SCAN+rVV10": {"on_each_member's_sign": {"agree": 5, "disagree": 0}, "on_each_pair's_order": {"agree": 10, "disagree": 0}, "mean_difference": -3.8, "mean_absolute_difference_as_percent_of_the_mean_size": 2.1, "mean_absolute_difference_in_changes_between_members_as_percent_of_their_mean_size": 2.9}}}]}